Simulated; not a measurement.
{"formula": "Ba2CaPd3Sb4", "space_group": "P-4m2", "property": "plasma frequency and Fermi velocity", "method": {"name": "r²SCAN+rVV10", "program": "The DFT code and BoltzTraP2 26.3.1", "known_error": "In our tests on 28 metals, its plasma frequencies missed the measured ones by 13% in the median and were mostly too high, most of all in the magnets Fe and FeSn, at 1.7 and 2.6 times the measured."}, "notes": ["BoltzTraP2 interpolated the bands from 528 irreducible k-points. The sums over the Fermi surface are at 300 K, without spin–orbit coupling. The plasma frequency is Drude's, unscreened. All electrons are taken to have one mean free path λ, which isn't calculated. Correlations that make electrons heavier are left out."], "structure": {"cell": {"a": 4.758, "c": 11.652}, "sites": [["Ba", "2g", 0, 0.5, 0.2645], ["Ca", "1a", 0, 0, 0], ["Pd", "1b", 0.5, 0.5, 0], ["Pd", "2g", 0, 0.5, 0.6114], ["Sb", "1c", 0.5, 0.5, 0.5], ["Sb", "1d", 0, 0, 0.5], ["Sb", "2g", 0, 0.5, 0.8455]], "relaxed_in": "r²SCAN+rVV10", "starting_structure": "a calculated one from the Alexandria database"}, "values": {"plasma_frequency_eV": 2.98, "rms_fermi_velocity_1e5_m_per_s": 4.53, "resistivity_times_mean_free_path_1e-16_ohm_m2": 26.4, "lowest_plasma_frequency_eV": 1.63, "highest_plasma_frequency_eV": 3.47, "resistivity_times_mean_free_path_along_best_axis_1e-16_ohm_m2": 20.0, "resistivity_times_mean_free_path_along_worst_axis_1e-16_ohm_m2": 71.5}, "ground_state": {"method": "r²SCAN+rVV10", "program": "dft", "energy_above_hull_meV_per_atom": 67, "magnetic_order": "none"}, "notes_on_the_results": {"notes": ["The plasma frequency is 3.47 eV in the ab plane and 1.63 along c, with a root mean square of 2.98. On their own k-mesh, these sums have 0.44 states per eV and atom at the Fermi level.", "The resistivity times λ is 20.0 × 10⁻¹⁶ Ω m² in the ab plane and 71.5 along c, with a harmonic mean of 26.4."]}, "run_times": {"this_property": ["r²SCAN+rVV10 single point with band energies, 7 runs (10 atoms, 192 k-points): from 11 s (bands at 40 k-points) to 44 s (bands at 320 k-points) on 16 vCPUs (AMD EPYC), summing to 3.5 min.", "BoltzTraP2, band interpolation and Boltzmann transport, 4 runs (10 atoms): from 3 s (5 bands, 40 irreducible k-points) to 5 s (5 bands, 528 irreducible k-points) on 4 vCPUs (Intel Xeon), summing to 15 s.", "Together these used 56 vCPU-minutes."]}}